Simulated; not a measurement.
{"formula": "Fe6NiRh5", "space_group": "Immm", "property": "magnetic ground state among collinear orders", "method": {"name": "r²SCAN", "program": "dft", "known_error": "On metals of V to Ni other than oxides and halides in our tests, it told rightly whether a magnet has a net moment or is an antiferromagnet in 82 of 96, made strong magnets' net moments 14% too large on average, and gave moments to 13 of 22 that have no magnetic order. Its competing phases and elements may have used any of our builds. Put on one zero, their energies agreed within 0.13 meV per atom in nine of ten, but about one magnetic run in fifty ended in another state."}, "notes": ["The moments are spins alone, and a site's is that within a sphere whose radius is about 0.4 of its atom's shortest bond.", "A label such as Fe1 counts that element's sites, in the structure's order.", "Moments that are too large can reverse the polarisation's sign, as they do in iron.", "r²SCAN puts the magnetic metals Cr, Fe and Co too low in energy beside many of their compounds, so one that has been made can seem unstable, most of all where that element is among its competing phases.", "In our tests r²SCAN made most magnetic metals' net moments too large, a few by over half. A weak moment can be several times too large, and even a large one may not be real."], "caution": "Some of these results are doubtful; see the notes after them.", "values": {"magnetic_order": "ferromagnetic", "kind_of_order_is_decided_in_this_method": true, "net_moment_μB_per_formula_unit": 25.65, "magnetisation_T": 1.9, "site_moments_μB": {"Fe1": 3.37, "Fe2": 3.39, "Ni": 0.74, "Rh1": 1.07, "Rh2": 1.06, "Rh3": 1.08}, "spin_polarisation_at_fermi_level_percent": -81, "list_of_orders": [{"order": "parallel spins", "energy_meV_per_magnetic_atom": 0}, {"order": "spins opposed in all of the Fe1–Fe1 pairs at 2.86 Å, all of the Fe1–Fe2 pairs at 2.96 Å, all of the Fe2–Fe2 pairs at 3.03 Å and none of the Fe1–Fe2 pairs at 4.25 Å", "energy_meV_per_magnetic_atom": 61}, {"order": "spins opposed in half of the Fe1–Fe1 pairs at 2.86 Å, none of the Fe1–Fe2 pairs at 2.96 Å, none of the Fe2–Fe2 pairs at 3.03 Å and none of the Fe1–Fe2 pairs at 4.25 Å", "energy_meV_per_magnetic_atom": 66}]}, "structure": {"cell": {"a": 4.218, "b": 5.893, "c": 12.66}, "sites": [["Fe", "4g", 0, 0.2425, 0], ["Fe", "8l", 0, 0.254, 0.3358], ["Ni", "2b", 0, 0.5, 0.5], ["Rh", "2c", 0.5, 0.5, 0], ["Rh", "4i", 0, 0, 0.1665], ["Rh", "4j", 0.5, 0, 0.334]], "relaxed_in": "r²SCAN", "starting_structure": "a calculated one from the Alexandria database"}, "ground_state": {"method": "r²SCAN", "program": "dft", "energy_above_hull_meV_per_atom": 41}, "notes_on_the_results": {"notes": ["By their coarse meshes of k-points, the list's energies can be several meV off.", "The polarisation is averaged over about 0.1 eV, and is negative since it favours the minority spin.", "The crystal's relaxation moved far from the starting structure.", "This is the lowest state found from 26 collinear starts. The list's distances and energies, per Fe or Ni atom, are from rougher runs with fewer k-points, on the structure relaxed from parallel spins. With the two compared states relaxed and with the full k-points, the best other state (spins opposed in none of the Fe1–Fe1 pairs at 2.86 Å, half of Fe1–Fe2 at 2.96 Å, half of Fe2–Fe2 at 3.03 Å and all of Fe1–Fe2 at 4.25 Å) lies 52 meV per Fe or Ni atom higher. The list leaves out further states, from +68 up.", "The best other state, which lay at +77 meV per Fe or Ni atom in the rougher runs, has relaxed into a structure that differs from the ground state's by a strain of up to 5.3%. A start with parallel spins that is relaxed from there reaches no clearly lower form.", "The ground state leaves out spin–orbit coupling, which is strong on Rh, and can change or remove the moments, and with them the order and any gap."]}}